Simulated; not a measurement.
{"formula": "La3Ag7Si4", "space_group": "C2/m", "property": "Bader charges", "method": {"name": "r²SCAN, with Bader's analysis of the density", "program": "our DFT code", "known_error": "In our tests on over 100 crystals, our DFT code's and VASP's mean charges of an element differed by 0.01 e in the median, and by about 0.3 e at most, in perchlorates, where our DFT code's match a calculation with all the electrons."}, "notes": ["Sites are numbered by element in the order of the structure's list, and are given only where an element's atoms differ by 0.05 e or more.", "A Bader charge is not an oxidation state: in a salt it's usually smaller, and in an alloy it also counts how the atoms share the space.", "Our own script averages the atoms' charges, and gives any maximum of the density on a bond between two like atoms of a non-metal or metalloid to those atoms.", "Electrons between the atoms, as in an electride, count as an atom's unless the density has a maximum there."], "values": {"mean_charges_e": {"La": 1.55, "Ag": -0.36, "Si": -0.54}, "charges_of_unlike_sites_e": {"Ag1": -0.34, "Ag2": -0.37, "Ag3": -0.44, "Ag4": -0.27, "Si1": -0.51, "Si2": -0.57}, "mean_basin_volumes_Å3": {"La": 21.7, "Ag": 20.2, "Si": 20.4}}, "structure": {"cell": {"a": 16.518, "b": 4.435, "c": 9.682, "beta": 125.69}, "sites": [["La", "2a", 0, 0, 0], ["La", "4i", 0.3033, 0, 0.2975], ["Ag", "2c", 0, 0, 0.5], ["Ag", "4i", 0.1564, 0, 0.418], ["Ag", "4i", 0.3303, 0, 0.9813], ["Ag", "4i", 0.4911, 0, 0.6981], ["Si", "4i", 0.1215, 0, 0.8342], ["Si", "4i", 0.3414, 0, 0.7232]], "relaxed_in": "r²SCAN", "starting_structure": "a calculated one from the Alexandria database"}, "ground_state": {"method": "r²SCAN", "program": "our DFT code", "energy_above_hull_meV_per_atom": 85, "magnetic_order": "none"}, "run_times": {"this_property": ["Our DFT code, r²SCAN single point with Bader charges (14 atoms, 324 k-points): 24 s on 16 vCPUs (AMD EPYC)."]}}